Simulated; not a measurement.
{"material": "CdSe₀.₇₅Te₀.₂₅/AlSb on CdSe₀.₇₅Te₀.₂₅(110)", "family": "junctions between semiconductors of different families", "design": {"substrate": "CdSe0.75Te0.25", "face": "110", "first": "CdSe0.75Te0.25", "second": "AlSb"}, "junction": "CdSe₀.₇₅Te₀.₂₅/AlSb on CdSe₀.₇₅Te₀.₂₅(110)", "substrate": "CdSe0.75Te0.25", "face": "110", "method": "VASP. Each layer is strained to the substrate's lattice and relaxed in r²SCAN+rVV10. Its band edges are HSE06's, plus the shift that spin–orbit coupling gives the valence edge in r²SCAN. A superlattice of the two, relaxed in r²SCAN, lines them up. An alloy's conduction edge is the centre of its lowest unfolded valley. Its valence edge comes from the centre of its cell's three top levels, split again by the standard three-band formula, with its parents' calculated splitting under this strain and the cell's own strength of spin–orbit coupling.", "check_against_measurements": {"summary": "Against 14 measured junctions between families, the barrier for holes missed by 0.38 eV on average and by up to 0.75. Ten have germanium or its tin alloy as one side, six of them from one laboratory, and all ten steps came out too large in size. Only two join a III–V to a II–VI, and both came out about 0.2 eV too small. The other two, with silicon and copper chloride, came out 0.6 eV too small, and silicon-rich layers were left out of these rules after that was seen. Ten were measured on (001), where the offset depends on the interface's make-up, and all were calculated on (110). Barriers for electrons missed by 0.34 on average, their changes were no better than predicting none, and the gaps weren't scored.", "properties": {"barrier for holes": {"bar": "missed, with values 0.38 eV off on average against a bar of 0.34, though its error in a change is 0.17 where predicting no change has 0.49", "least_change_taken_as_resolved": "0.65 eV"}}, "failed": {"barrier for electrons": "an error in a change of 0.34 eV, against a bar of 0.17 and 0.33 for predicting no change"}}, "limits": "The atoms are at rest and the interfaces abrupt. Each layer is taken as coherent and uniform, whether or not it could be grown so. This method's gaps are mostly too small, by up to about 0.3 eV in cubic III–V compounds, 0.5 in cubic II–VI ones and 0.9 in ZnO, so it can close a narrow gap that is really open. Real interfaces between families mix and dope each other, which is left out. Against the centre of the top levels in cells of 256 atoms, in r²SCAN without spin–orbit coupling, an alloy's valence edge was mostly within 0.04 eV, but up to 0.12 too low in alloys of very unlike anions, whose highest, partly localised level lay up to 0.18 above it. The small cell also mixes the valleys, so the conduction edge can lie 0.3 eV above the cell's lowest level, and is then uncertain by about 0.1.", "definition": "A barrier is the step in energy that a carrier meets in passing from the first layer into the second, as the mean of the superlattice's two interfaces. For electrons it is the second layer's conduction edge less the first's, and for holes the first layer's valence edge less the second's.", "barriers_eV": {"HSE06": {"electrons": 1.208, "holes": -0.885}, "HSE06 with spin–orbit coupling": {"electrons": 1.208, "holes": -0.887}}, "alignment_as_calculated": "of type II, with electrons in the first layer and holes in the second, whose edges lie 0.30 eV apart (within the method's error of touching)", "first_layer": {"material": "CdSe0.75Te0.25", "cell": "one special quasirandom structure of 32 atoms", "unstrained_a_by_Vegards_law_A": 6.219, "mean_strain_in_plane_percent": 0.0, "strain_along_growth_axis_percent": -0.04, "mean_tensile_stress_in_plane_GPa": 0.0, "mean_bond_lengths_A": {"Cd–Se": 2.66, "Cd–Te": 2.799}, "band_gap_eV": {"HSE06": 1.356, "HSE06 with spin–orbit coupling": 1.184}, "HSE06_valleys_above_conduction_edge_eV": {"Γ": [0.0], "L": [1.66, 1.66, 1.66, 1.66], "X": [2.32, 2.31, 2.27], "Δ": [2.41, 2.41, 2.37]}, "splitting_of_top_two_valence_bands_from_its_parents_under_this_strain_eV": 0.0, "small_cells_own_highest_level_above_the_valence_edge_eV": 0.056, "structure_before_relaxing": {"cell_A": [[8.795, 0.0, 0.0], [0.0, 12.438, 0.0], [0.0, 0.0, 8.795]], "symbols": ["Cd", "Se", "Cd", "Se", "Cd", "Se", "Cd", "Se", "Cd", "Se", "Cd", "Se", "Cd", "Te", "Cd", "Se", "Cd", "Se", "Cd", "Se", "Cd", "Te", "Cd", "Te", "Cd", "Se", "Cd", "Se", "Cd", "Te", "Cd", "Se"], "positions_A": [[0.0, 0.0, 1.099], [0.0, 1.555, 3.298], [2.199, 3.11, 3.298], [2.199, 4.664, 1.099], [0.0, 0.0, 5.497], [0.0, 1.555, 7.696], [2.199, 3.11, 7.696], [2.199, 4.664, 5.497], [0.0, 6.219, 1.099], [0.0, 7.774, 3.298], [2.199, 9.328, 3.298], [2.199, 10.883, 1.099], [0.0, 6.219, 5.497], [0.0, 7.774, 7.696], [2.199, 9.328, 7.696], [2.199, 10.883, 5.497], [4.398, 0.0, 1.099], [4.398, 1.555, 3.298], [6.596, 3.11, 3.298], [6.596, 4.664, 1.099], [4.398, 0.0, 5.497], [4.398, 1.555, 7.696], [6.596, 3.11, 7.696], [6.596, 4.664, 5.497], [4.398, 6.219, 1.099], [4.398, 7.774, 3.298], [6.596, 9.328, 3.298], [6.596, 10.883, 1.099], [4.398, 6.219, 5.497], [4.398, 7.774, 7.696], [6.596, 9.328, 7.696], [6.596, 10.883, 5.497]]}, "structure_after_relaxing": {"cell_A": [[8.795, 0.0, 0.0], [0.0, 12.438, 0.0], [0.0, 0.0, 8.791]], "symbols": ["Cd", "Se", "Cd", "Se", "Cd", "Se", "Cd", "Se", "Cd", "Se", "Cd", "Se", "Cd", "Te", "Cd", "Se", "Cd", "Se", "Cd", "Se", "Cd", "Te", "Cd", "Te", "Cd", "Se", "Cd", "Se", "Cd", "Te", "Cd", "Se"], "positions_A": [[0.007, 0.004, 1.11], [0.022, 1.521, 3.283], [2.192, 3.058, 3.292], [2.185, 4.633, 1.148], [-0.001, 0.026, 5.481], [0.024, 1.519, 7.706], [2.11, 3.184, 7.698], [2.185, 4.624, 5.448], [0.003, 6.157, 1.203], [0.012, 7.813, 3.271], [2.191, 9.326, 3.29], [2.175, 10.913, 1.16], [0.094, 6.247, 5.39], [0.014, 7.799, 7.715], [2.199, 9.533, 7.698], [2.176, 10.919, 5.434], [4.391, -0.086, 1.199], [4.374, 1.531, 3.283], [6.6, 2.967, 3.207], [6.608, 4.641, 1.152], [4.4, -0.06, 5.395], [4.377, 1.525, 7.706], [6.69, 3.101, 7.787], [6.609, 4.634, 5.448], [4.392, 6.138, 1.193], [4.384, 7.807, 3.273], [6.604, 9.306, 3.297], [6.619, 10.908, 1.157], [4.304, 6.224, 5.4], [4.383, 7.798, 7.714], [6.596, 9.506, 7.688], [6.619, 10.914, 5.434]]}}, "second_layer": {"material": "AlSb", "cell": "four atoms", "unstrained_a_by_Vegards_law_A": 6.165, "mean_strain_in_plane_percent": 0.88, "strain_along_growth_axis_percent": -0.51, "mean_tensile_stress_in_plane_GPa": 1.0, "mean_bond_lengths_A": {"Al–Sb": 2.681}, "band_gap_eV": {"HSE06": 1.678, "HSE06 with spin–orbit coupling": 1.505}, "HSE06_valleys_above_conduction_edge_eV": {"Δ": [-0.0, -0.0, 0.03], "X": [0.03, 0.03, 0.03], "L": [0.06, 0.06, 0.18, 0.18], "Γ": [0.36]}, "r2SCAN_splitting_of_top_two_valence_bands_eV": 0.077, "structure_before_relaxing": {"cell_A": [[4.398, 0.0, 0.0], [0.0, 6.219, 0.0], [0.0, 0.0, 4.337]], "symbols": ["Al", "Sb", "Al", "Sb"], "positions_A": [[0.0, 0.0, 1.084], [0.0, 1.555, 3.252], [2.199, 3.11, 3.252], [2.199, 4.664, 1.084]]}, "structure_after_relaxing": {"cell_A": [[4.398, 0.0, 0.0], [0.0, 6.219, 0.0], [0.0, 0.0, 4.337]], "symbols": ["Al", "Sb", "Al", "Sb"], "positions_A": [[-0.0, -0.006, 1.084], [0.0, 1.561, 3.253], [2.199, 3.103, 3.253], [2.199, 4.671, 1.084]]}}, "superlattice_before_relaxing": {"cell_A": [[8.795, 0.0, 0.0], [0.0, 12.438, 0.0], [0.0, 0.0, 34.93]], "symbols": ["Cd", "Se", "Cd", "Se", "Cd", "Se", "Cd", "Se", "Cd", "Se", "Cd", "Se", "Cd", "Te", "Cd", "Se", "Cd", "Se", "Cd", "Se", "Cd", "Te", "Cd", "Te", "Cd", "Se", "Cd", "Se", "Cd", "Te", "Cd", "Se", "Cd", "Se", "Cd", "Se", "Cd", "Se", "Cd", "Se", "Cd", "Se", "Cd", "Se", "Cd", "Te", "Cd", "Se", "Cd", "Se", "Cd", "Se", "Cd", "Te", "Cd", "Te", "Cd", "Se", "Cd", "Se", "Cd", "Te", "Cd", "Se", "Al", "Sb", "Al", "Sb", "Al", "Sb", "Al", "Sb", "Al", "Sb", "Al", "Sb", "Al", "Sb", "Al", "Sb", "Al", "Sb", "Al", "Sb", "Al", "Sb", "Al", "Sb", "Al", "Sb", "Al", "Sb", "Al", "Sb", "Al", "Sb", "Al", "Sb", "Al", "Sb", "Al", "Sb", "Al", "Sb", "Al", "Sb", "Al", "Sb", "Al", "Sb", "Al", "Sb", "Al", "Sb", "Al", "Sb", "Al", "Sb", "Al", "Sb", "Al", "Sb", "Al", "Sb", "Al", "Sb", "Al", "Sb"], "positions_A": [[0.007, 0.004, 1.11], [0.022, 1.521, 3.283], [2.192, 3.058, 3.292], [2.185, 4.633, 1.148], [8.794, 0.026, 5.481], [0.024, 1.519, 7.706], [2.11, 3.184, 7.698], [2.185, 4.624, 5.448], [0.003, 6.157, 1.203], [0.012, 7.813, 3.271], [2.191, 9.326, 3.29], [2.175, 10.913, 1.16], [0.094, 6.247, 5.39], [0.014, 7.799, 7.715], [2.199, 9.533, 7.698], [2.176, 10.919, 5.434], [4.391, 12.352, 1.199], [4.374, 1.531, 3.283], [6.6, 2.967, 3.207], [6.608, 4.641, 1.152], [4.4, 12.378, 5.395], [4.377, 1.525, 7.706], [6.69, 3.101, 7.787], [6.609, 4.634, 5.448], [4.392, 6.138, 1.193], [4.384, 7.807, 3.273], [6.604, 9.306, 3.297], [6.619, 10.908, 1.157], [4.304, 6.224, 5.4], [4.383, 7.798, 7.714], [6.596, 9.506, 7.688], [6.619, 10.914, 5.434], [0.007, 0.004, 9.902], [0.022, 1.521, 12.074], [2.192, 3.058, 12.084], [2.185, 4.633, 9.939], [8.794, 0.026, 14.273], [0.024, 1.519, 16.497], [2.11, 3.184, 16.489], [2.185, 4.624, 14.24], [0.003, 6.157, 9.994], [0.012, 7.813, 12.063], [2.191, 9.326, 12.081], [2.175, 10.913, 9.952], [0.094, 6.247, 14.181], [0.014, 7.799, 16.506], [2.199, 9.533, 16.489], [2.176, 10.919, 14.226], [4.391, 12.352, 9.99], [4.374, 1.531, 12.075], [6.6, 2.967, 11.999], [6.608, 4.641, 9.943], [4.4, 12.378, 14.187], [4.377, 1.525, 16.498], [6.69, 3.101, 16.579], [6.609, 4.634, 14.24], [4.392, 6.138, 9.984], [4.384, 7.807, 12.065], [6.604, 9.306, 12.089], [6.619, 10.908, 9.949], [4.304, 6.224, 14.192], [4.383, 7.798, 16.506], [6.596, 9.506, 16.48], [6.619, 10.914, 14.225], [0.0, 12.432, 18.667], [0.0, 1.561, 20.835], [2.199, 3.103, 20.835], [2.199, 4.671, 18.667], [0.0, 12.432, 23.004], [0.0, 1.561, 25.172], [2.199, 3.103, 25.172], [2.199, 4.671, 23.004], [0.0, 12.432, 27.341], [0.0, 1.561, 29.509], [2.199, 3.103, 29.509], [2.199, 4.671, 27.341], [0.0, 12.432, 31.678], [0.0, 1.561, 33.846], [2.199, 3.103, 33.846], [2.199, 4.671, 31.678], [0.0, 6.213, 18.667], [0.0, 7.78, 20.835], [2.199, 9.322, 20.835], [2.199, 10.89, 18.667], [0.0, 6.213, 23.004], [0.0, 7.78, 25.172], [2.199, 9.322, 25.172], [2.199, 10.89, 23.004], [0.0, 6.213, 27.341], [0.0, 7.78, 29.509], [2.199, 9.322, 29.509], [2.199, 10.89, 27.341], [0.0, 6.213, 31.678], [0.0, 7.78, 33.846], [2.199, 9.322, 33.846], [2.199, 10.89, 31.678], [4.398, 12.432, 18.667], [4.398, 1.561, 20.835], [6.596, 3.103, 20.835], [6.596, 4.671, 18.667], [4.398, 12.432, 23.004], [4.398, 1.561, 25.172], [6.596, 3.103, 25.172], [6.596, 4.671, 23.004], [4.398, 12.432, 27.341], [4.398, 1.561, 29.509], [6.596, 3.103, 29.509], [6.596, 4.671, 27.341], [4.398, 12.432, 31.678], [4.398, 1.561, 33.846], [6.596, 3.103, 33.846], [6.596, 4.671, 31.678], [4.398, 6.213, 18.667], [4.398, 7.78, 20.835], [6.596, 9.322, 20.835], [6.596, 10.89, 18.667], [4.398, 6.213, 23.004], [4.398, 7.78, 25.172], [6.596, 9.322, 25.172], [6.596, 10.89, 23.004], [4.398, 6.213, 27.341], [4.398, 7.78, 29.509], [6.596, 9.322, 29.509], [6.596, 10.89, 27.341], [4.398, 6.213, 31.678], [4.398, 7.78, 33.846], [6.596, 9.322, 33.846], [6.596, 10.89, 31.678]]}, "superlattice_after_relaxing": {"cell_A": [[8.795, 0.0, 0.0], [0.0, 12.438, 0.0], [0.0, 0.0, 34.93]], "symbols": ["Cd", "Se", "Cd", "Se", "Cd", "Se", "Cd", "Se", "Cd", "Se", "Cd", "Se", "Cd", "Te", "Cd", "Se", "Cd", "Se", "Cd", "Se", "Cd", "Te", "Cd", "Te", "Cd", "Se", "Cd", "Se", "Cd", "Te", "Cd", "Se", "Cd", "Se", "Cd", "Se", "Cd", "Se", "Cd", "Se", "Cd", "Se", "Cd", "Se", "Cd", "Te", "Cd", "Se", "Cd", "Se", "Cd", "Se", "Cd", "Te", "Cd", "Te", "Cd", "Se", "Cd", "Se", "Cd", "Te", "Cd", "Se", "Al", "Sb", "Al", "Sb", "Al", "Sb", "Al", "Sb", "Al", "Sb", "Al", "Sb", "Al", "Sb", "Al", "Sb", "Al", "Sb", "Al", "Sb", "Al", "Sb", "Al", "Sb", "Al", "Sb", "Al", "Sb", "Al", "Sb", "Al", "Sb", "Al", "Sb", "Al", "Sb", "Al", "Sb", "Al", "Sb", "Al", "Sb", "Al", "Sb", "Al", "Sb", "Al", "Sb", "Al", "Sb", "Al", "Sb", "Al", "Sb", "Al", "Sb", "Al", "Sb", "Al", "Sb", "Al", "Sb", "Al", "Sb"], "positions_A": [[0.003, -0.117, 0.981], [0.023, 1.306, 3.247], [2.197, 2.845, 3.211], [2.203, 4.509, 1.077], [8.793, -0.151, 5.465], [0.023, 1.332, 7.687], [2.113, 2.999, 7.633], [2.183, 4.419, 5.367], [0.004, 6.123, 0.974], [0.019, 7.61, 3.21], [2.197, 9.129, 3.225], [2.2, 10.723, 1.045], [0.093, 6.055, 5.339], [0.013, 7.6, 7.67], [2.201, 9.339, 7.628], [2.175, 10.73, 5.362], [4.396, 12.32, 0.938], [4.374, 1.309, 3.197], [6.598, 2.755, 3.094], [6.594, 4.51, 1.043], [4.402, 12.195, 5.341], [4.379, 1.333, 7.66], [6.688, 2.923, 7.707], [6.613, 4.427, 5.342], [4.396, 6.136, 0.991], [4.381, 7.607, 3.244], [6.601, 9.089, 3.252], [6.596, 10.714, 1.074], [4.305, 6.019, 5.366], [4.385, 7.597, 7.676], [6.595, 9.314, 7.623], [6.622, 10.724, 5.366], [0.007, -0.187, 9.887], [0.02, 1.32, 12.074], [2.191, 2.86, 12.022], [2.184, 4.441, 9.882], [8.794, -0.184, 14.28], [0.023, 1.367, 16.529], [2.106, 3.132, 16.539], [2.182, 4.42, 14.183], [0.002, 5.973, 9.968], [0.012, 7.61, 12.059], [2.193, 9.127, 12.024], [2.178, 10.714, 9.892], [0.088, 6.038, 14.188], [0.014, 7.677, 16.495], [2.203, 9.477, 16.534], [2.179, 10.721, 14.173], [4.392, 12.168, 9.958], [4.374, 1.33, 12.064], [6.599, 2.773, 11.946], [6.61, 4.444, 9.884], [4.399, 12.179, 14.195], [4.378, 1.408, 16.493], [6.696, 3.039, 16.664], [6.613, 4.417, 14.207], [4.394, 5.949, 9.959], [4.384, 7.6, 12.06], [6.601, 9.106, 12.03], [6.617, 10.711, 9.89], [4.308, 6.004, 14.192], [4.383, 7.671, 16.477], [6.592, 9.447, 16.512], [6.616, 10.719, 14.164], [0.004, 12.611, 18.668], [-0.004, 1.748, 20.842], [2.193, 3.281, 20.913], [2.183, 4.809, 18.74], [-0.001, 12.603, 23.011], [-0.0, 1.738, 25.186], [2.198, 3.283, 25.237], [2.2, 4.856, 23.072], [0.0, 12.615, 27.361], [0.0, 1.742, 29.527], [2.198, 3.284, 29.586], [2.198, 4.849, 27.409], [0.001, 12.619, 31.693], [-0.001, 1.73, 33.851], [2.197, 3.242, 33.92], [2.198, 4.852, 31.766], [0.001, 6.325, 18.778], [-0.003, 7.964, 20.882], [2.192, 9.5, 20.902], [2.178, 11.08, 18.769], [-0.001, 6.392, 23.05], [0.0, 7.964, 25.212], [2.198, 9.505, 25.241], [2.2, 11.065, 23.07], [0.0, 6.392, 27.371], [0.001, 7.965, 29.527], [2.198, 9.505, 29.581], [2.198, 11.073, 27.408], [0.001, 6.397, 31.683], [-0.002, 7.947, 33.833], [2.198, 9.451, 33.902], [2.199, 11.072, 31.76], [4.393, 12.534, 18.792], [4.399, 1.755, 20.884], [6.6, 3.289, 20.938], [6.607, 4.816, 18.774], [4.397, 12.609, 23.041], [4.397, 1.741, 25.207], [6.596, 3.281, 25.246], [6.593, 4.859, 23.092], [4.397, 12.611, 27.37], [4.397, 1.744, 29.526], [6.597, 3.282, 29.58], [6.597, 4.85, 27.41], [4.397, 12.618, 31.685], [4.4, 1.739, 33.83], [6.599, 3.247, 33.893], [6.597, 4.856, 31.749], [4.392, 6.299, 18.748], [4.398, 7.964, 20.846], [6.601, 9.509, 20.886], [6.615, 11.08, 18.739], [4.397, 6.403, 23.031], [4.396, 7.964, 25.204], [6.596, 9.505, 25.237], [6.593, 11.064, 23.063], [4.397, 6.391, 27.366], [4.397, 7.964, 29.526], [6.597, 9.505, 29.585], [6.597, 11.072, 27.407], [4.397, 6.397, 31.685], [4.4, 7.947, 33.838], [6.598, 9.459, 33.917], [6.596, 11.074, 31.767]]}, "run_times": ["r²SCAN+rVV10 relaxation of a strained layer in VASP, 2 runs (4 to 32 atoms): 118 to 1,460 s each on 16 vCPUs (AMD EPYC).", "r²SCAN and HSE06 levels of a strained layer in VASP, 2 runs (4 to 32 atoms): 88 to 2,331 s each on 16 vCPUs (AMD EPYC).", "r²SCAN levels of a strained layer, without and with spin–orbit coupling, in VASP, 2 runs (4 to 32 atoms): 42 to 1,869 s each on 16 vCPUs (AMD EPYC).", "r²SCAN relaxation of the superlattice in VASP (128 atoms): 2,880 s on 60 vCPUs (AMD EPYC)."]}